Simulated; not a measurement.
{"formula": "Ba3Mn2S7", "space_group": "I4/mmm", "property": "plasma frequency and Fermi velocity", "method": {"name": "r²SCAN", "program": "The DFT code and BoltzTraP2 26.3.1", "known_error": "In our tests on 28 metals, its plasma frequencies missed the measured ones by 13% in the median and were mostly too high, most of all in the magnets Fe and FeSn, at 1.7 and 2.6 times the measured."}, "notes": ["BoltzTraP2 interpolated the bands from 1223 irreducible k-points. The sums over the Fermi surface are at 300 K, without spin–orbit coupling. The plasma frequency is Drude's, unscreened. All electrons are taken to have one mean free path λ, which isn't calculated. Correlations that make electrons heavier are left out.", "These are the figures of the magnetic order that is given, and can change much with that order.", "The remaining notes are on the crystal's structure and ground state.", "Without a U, r²SCAN can turn an insulating sulfide or selenide with moments into a metal, as r²SCAN did GaV₄S₈ in our tests, though most such metals had no gap in HSE06 either.", "r²SCAN can give a metal moments that are too large, or that the real one lacks, and can choose the wrong order."], "caution": "The crystal's structure or ground state is in some doubt; see the notes after the results.", "values": {"plasma_frequency_eV": 2.5, "rms_fermi_velocity_1e5_m_per_s": 3.97, "resistivity_times_mean_free_path_1e-16_ohm_m2": 35.9, "lowest_plasma_frequency_eV": 0.62, "highest_plasma_frequency_eV": 3.03, "resistivity_times_mean_free_path_along_best_axis_1e-16_ohm_m2": 25.0, "resistivity_times_mean_free_path_along_worst_axis_1e-16_ohm_m2": 271, "spin_polarisation_of_current_percent": 87}, "structure": {"cell": {"a": 4.768, "c": 24.994}, "sites": [["Ba", "2a", 0, 0, 0], ["Ba", "4e", 0, 0, 0.1793], ["Mn", "4e", 0, 0, 0.3991], ["S", "2b", 0, 0, 0.5], ["S", "4e", 0, 0, 0.3059], ["S", "8g", 0, 0.5, 0.0916]], "relaxed_in": "r²SCAN", "starting_structure": "a calculated one from the Alexandria database"}, "ground_state": {"method": "r²SCAN", "program": "dft", "energy_above_hull_meV_per_atom": 80, "magnetic_order": "ferromagnetic", "kind_of_order_is_decided_in_this_method": false}, "notes_on_the_results": {"notes": ["The plasma frequency is 3.03 eV in the ab plane and 0.62 along c, with a root mean square of 2.50.", "The resistivity times λ is 25.0 × 10⁻¹⁶ Ω m² in the ab plane and 271 along c, with a harmonic mean of 35.9.", "The mean plasma frequency is 2.42 eV for the majority spin and 0.65 eV for the minority spin, which add in squares. In these sums the two spins have 0.28 and 0.08 states per eV and atom, with root-mean-square velocities of 4.36 and 2.17 × 10⁵ m/s. With one relaxation time, the current's spin polarisation is 87%, in favour of the majority spin.", "The remaining notes are on the crystal's structure and ground state.", "The magnetic order is undecided, since the lowest states are too close to rank with confidence."]}, "run_times": {"this_property": ["r²SCAN single point with band energies, 10 runs (12 atoms, 324 k-points, spin-polarised): from 18 s (bands at 35 k-points) to 59 s (bands at 320 k-points) on 16 vCPUs (AMD EPYC), summing to 6.7 min.", "BoltzTraP2, band interpolation and Boltzmann transport, 5 runs (12 atoms, 12 bands): from 4 s (35 irreducible k-points) to 17 s (1,223 irreducible k-points) on 4 vCPUs (AMD EPYC), summing to 39 s.", "Together these used 1.8 vCPU-hours."]}}